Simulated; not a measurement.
{"formula": "CuCoP2O7", "space_group": "P1", "property": "band gap", "method": {"name": "HSE06, without phonons or spin–orbit coupling", "program": "dft", "known_error": "In our tests on 44 magnetic insulators of 3d metals, HSE06 missed the measured gap, mostly an edge of absorption, by 0.7 eV on average, and was usually too wide."}, "notes": ["Whether the gap is direct is judged in the zone of the magnetic cell, which is twice as large as the crystal's primitive cell and folds its bands.", "Excitations within a partly filled d shell can absorb light far below this gap.", "The remaining notes are on the crystal's structure and ground state.", "r²SCAN binds monovalent Cu in oxides too weakly against divalent Cu and the metal, by about 0.1 eV for each Cu atom in our test against measurement. So it makes Cu₂O unstable against CuO and Cu, though the real one is stable.", "r²SCAN+U can choose the wrong magnetic order, or give one to a crystal that really has none."], "structure": {"cell": {"a": 4.553, "b": 5.234, "c": 5.409, "alpha": 101.3, "beta": 100.85, "gamma": 101.11}, "sites": [["Cu", "1a", 0, 0, 0], ["Co", "1a", 0.9899, 0.6452, 0.4061], ["P", "1a", 0.4231, 0.512, 0.8951], ["P", "1a", 0.6039, 0.0998, 0.4764], ["O", "1a", 0.2427, 0.3544, 0.0471], ["O", "1a", 0.2398, 0.671, 0.7518], ["O", "1a", 0.2906, 0.9322, 0.3091], ["O", "1a", 0.5322, 0.3079, 0.6959], ["O", "1a", 0.7277, 0.6954, 0.068], ["O", "1a", 0.7883, 0.2534, 0.325], ["O", "1a", 0.7876, 0.9318, 0.6182]], "relaxed_in": "r²SCAN+U (U = 2.3 eV on Co)", "starting_structure": "a calculated one from the Alexandria database"}, "values": {"band_gap_eV": 3.1, "gap_type": "indirect, but nearly direct", "least_direct_gap_eV": 3.12, "sizes_of_the_largest_moments_within_atomic_spheres_μB": {"Co": 2.58, "Cu": 0.8}}, "ground_state": {"method": "r²SCAN+U", "program": "dft", "energy_above_hull_meV_per_atom": 25, "band_gap_eV": 1.3, "magnetic_order": "antiferromagnetic"}, "notes_on_the_results": {"notes": ["The remaining notes are on the crystal's structure and ground state.", "The crystal lies 25 meV per atom above another structure of this formula, one built by analogy with a form of ZnCoP₂O₇, in space group P2_1/c."]}, "run_times": {"this_property": ["HSE06 single point with band energies (22 atoms, 36 k-points, bands at 7 k-points, spin-polarised): 2.2 min on 16 vCPUs (AMD EPYC)."]}}